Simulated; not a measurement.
{"formula": "La3Co2B2N3", "space_group": "I4/mmm", "property": "plasma frequency and Fermi velocity", "method": {"name": "r²SCAN", "program": "The DFT code and BoltzTraP2 26.3.1", "known_error": "In our tests on 28 metals, its plasma frequencies missed the measured ones by 13% in the median and were mostly too high, most of all in the magnets Fe and FeSn, at 1.7 and 2.6 times the measured."}, "notes": ["BoltzTraP2 interpolated the bands from 2299 irreducible k-points. The sums over the Fermi surface are at 300 K, without spin–orbit coupling. The plasma frequency is Drude's, unscreened. All electrons are taken to have one mean free path λ, which isn't calculated. Correlations that make electrons heavier are left out.", "The remaining notes are on the crystal's structure and ground state.", "r²SCAN puts the magnetic metals Cr, Fe and Co too low in energy beside many of their compounds, so this crystal's energy above the hull may be too high."], "values": {"plasma_frequency_eV": 2.41, "rms_fermi_velocity_1e5_m_per_s": 3.62, "resistivity_times_mean_free_path_1e-16_ohm_m2": 32.8, "lowest_plasma_frequency_eV": 1.96, "highest_plasma_frequency_eV": 2.61, "resistivity_times_mean_free_path_along_best_axis_1e-16_ohm_m2": 26.7, "resistivity_times_mean_free_path_along_worst_axis_1e-16_ohm_m2": 60.5}, "structure": {"cell": {"a": 3.725, "c": 20.061}, "sites": [["La", "2a", 0, 0, 0], ["La", "4e", 0, 0, 0.3674], ["Co", "4d", 0, 0.5, 0.25], ["B", "4e", 0, 0, 0.2011], ["N", "2b", 0, 0, 0.5], ["N", "4e", 0, 0, 0.1271]], "relaxed_in": "r²SCAN", "starting_structure": "a calculated one from the Alexandria database"}, "ground_state": {"method": "r²SCAN", "program": "dft", "energy_above_hull_meV_per_atom": 23, "magnetic_order": "none"}, "notes_on_the_results": {"notes": ["The plasma frequency is 2.61 eV in the ab plane and 1.96 along c, with a root mean square of 2.41. On their own k-mesh, these sums have 0.24 states per eV and atom at the Fermi level.", "The resistivity times λ is 26.7 × 10⁻¹⁶ Ω m² in the ab plane and 60.5 along c, with a harmonic mean of 32.8."]}, "run_times": {"this_property": ["r²SCAN single point with band energies (10 atoms, 324 k-points, bands at 72 k-points): 16 s on 4 vCPUs (AMD EPYC).", "r²SCAN single point with band energies, 9 runs (10 atoms, 324 k-points): from 9 s (bands at 157 k-points) to 27 s (bands at 1,150 k-points) on 16 vCPUs (AMD EPYC), summing to 2.5 min.", "BoltzTraP2, band interpolation and Boltzmann transport, 5 runs (10 atoms, 5 bands): from 3 s (72 irreducible k-points) to 33 s (2,299 irreducible k-points) on 4 vCPUs (Intel Xeon), summing to 50 s.", "Together these used 44 vCPU-minutes."]}}